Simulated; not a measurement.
{"formula": "Tl3Np2VSe6", "space_group": "C2/m", "property": "orbital make-up of the electronic states", "method": {"name": "r²SCAN+rVV10, with Löwdin's projections of the states", "program": "our DFT code", "known_error": "In our tests on 61 crystals, our DFT code and VASP agreed within 0.05 eV on a centre and 1 point on a share nine times in ten, but another choice of orbitals often changes a share by 10 to 60% of itself, and typically moves a centre by 0.1 eV, or by 0.3 for an early metal's d and 0.7 for a metal's p."}, "notes": ["Our DFT code projects the states on free atoms' orbitals, made orthogonal by Löwdin's method, and our own script averages over energy, so counts and shares are approximate.", "A shell's centre is the mean energy of the middle 80% of its filled states, over all its element's atoms, and its marks are the means around their 10% and 90% points. Its count includes its share of the bonds, so a formally empty shell has one too.", "In reality the 5f states of Np are much changed by spin–orbit coupling and by correlation, which are left out, so their figures are only a rough guide.", "Densities of states are of both spins, and are converged to about 5%, except beside narrow peaks and in dips. Those at the Fermi level are averaged over about 0.1 eV, so beside a steep edge they take in its tail.", "The rest of the states lies in shells that aren't named, such as most elements' outer s, or in no orbital, as between the atoms. Most metals' empty p shells aren't projected on, so their neighbours' counts and shares take in part of that weight.", "The d shell of Np is wide enough to take in part of the neighbours' states, so its weight in the filled states and at the Fermi level can be too high.", "These states are calculated without spin–orbit coupling, which would split Se 4p and Tl 6p.", "The remaining notes are on the crystal's structure and ground state.", "A partly filled 5f shell has several states in r²SCAN, and a calculation can end in one that is up to 0.1 eV per atom above the lowest, with another gap and another ranking of the magnetic orders.", "The ground state's moments on neptunium are the spins alone, without the orbital moments that spin–orbit coupling brings. The real moments on neptunium, and their order, may be quite different, or they may vanish.", "r²SCAN puts the filled 5f levels of neptunium too high and the empty ones too low, which can close a gap, and then makes its magnetic order unreliable.", "The ground state's two gaps alone don't show whether spin–orbit coupling has inverted the bands.", "r²SCAN+rVV10 can give a metal moments that are too large, or that the real one lacks, and can choose the wrong order."], "caution": "The crystal's structure or ground state is in some doubt; see the notes after the results.", "structure": {"cell": {"a": 7.093, "b": 12.165, "c": 8.039, "beta": 106.63}, "sites": [["Tl", "2a", 0, 0, 0], ["Tl", "4g", 0, 0.3282, 0], ["Np", "4h", 0, 0.1669, 0.5], ["V", "2d", 0, 0.5, 0.5], ["Se", "4i", 0.255, 0, 0.7065], ["Se", "8j", 0.2244, 0.343, 0.7005]], "relaxed_in": "r²SCAN+rVV10", "starting_structure": "a calculated one from the Alexandria database"}, "values": {"filled_shells": {"Tl 6s": {"electrons_per_atom": 1.9, "centre_eV": -5.18, "lower_mark_eV": -6.7, "upper_mark_eV": -1.8}, "Tl 6p": {"electrons_per_atom": 0.9, "centre_eV": null, "lower_mark_eV": null, "upper_mark_eV": -2.1}, "Np 6d": {"electrons_per_atom": 2.1, "centre_eV": null, "lower_mark_eV": null, "upper_mark_eV": -1.8}, "Np 5f": {"electrons_per_atom": 4.1, "centre_eV": -0.92, "lower_mark_eV": -2.2, "upper_mark_eV": -0.4}, "V 3d": {"electrons_per_atom": 3.7, "centre_eV": -1.26, "lower_mark_eV": -3.3, "upper_mark_eV": -0.3}, "Se 4p": {"electrons_per_atom": 4.5, "centre_eV": -2.9, "lower_mark_eV": -4.7, "upper_mark_eV": -1.6}}, "states_at_the_fermi_level_per_eV_per_atom": 0.18, "mean_states_per_eV_per_atom_in_ranges_from_the_fermi_level": {"−1.5 to 0 eV": 0.63, "−0.3 to 0 eV": 0.38, "0 to 0.3 eV": 0.27, "0 to 1.5 eV": 0.44}, "shares_at_the_fermi_level_percent": {"Np 5f": 57, "V 3d": 19, "Se 4p": 16, "Np 6d": 3, "Tl 6p": 2, "Tl 6s": 1, "the rest": 1}, "states_at_the_fermi_level_per_eV_per_atom_of_its_element": {"Tl 6s": 0.005, "Tl 6p": 0.014, "Np 6d": 0.039, "Np 5f": 0.63, "V 3d": 0.43, "Se 4p": 0.06}}, "ground_state": {"method": "r²SCAN+rVV10", "program": "our DFT code", "energy_above_hull_meV_per_atom": 33, "magnetic_order": "ferromagnetic", "kind_of_order_is_decided_in_this_method": false}, "notes_on_the_results": {"notes": ["Part of Tl 6p lies far down, among the s bands, which pull its lower mark down to −13.0 eV, and can pull its centre too, which comes out at −5.00 eV, so neither is given as a value.", "Part of Np 6d lies far down, among the s bands, which pull its lower mark down to −13.1 eV, and can pull its centre too, which comes out at −4.44 eV, so neither is given as a value.", "Energies are from the Fermi level, and states are counted down to −12 eV, or −17 for Tl 6s, Tl 6p, Np 6d, V 3d and Se 4p. A shell may have gaps between its marks, so its centre is a mean and needn't be a level. Weight in a distant band can pull a mark far out, and the centre too.", "Within 1.5 eV of the Fermi level the density of states, per eV and atom and averaged over about 0.1 eV, is highest (1.46) at −0.80 eV. It stays above half of that from −0.97 to −0.43 eV. Unaveraged, it is under 0.002, as in a gap or a very light band, from about +0.38 to +0.78 eV.", "The remaining notes are on the crystal's structure and ground state.", "The magnetic order is undecided, since the lowest states are too close to rank with confidence.", "The ground state's bands, in r²SCAN+rVV10, touch or overlap only slightly, and that functional can close a real gap."]}, "run_times": {"this_property": ["Our DFT code, r²SCAN+rVV10 single point with density of states (12 atoms, 180 k-points, 1,089-point k-mesh for the density of states, spin-polarised): 4.3 min on 16 vCPUs (Intel Xeon)."]}}